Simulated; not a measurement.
{"formula": "Ti2CoIr2CuAl2", "space_group": "P-4m2", "property": "magnetocrystalline anisotropy and orbital moments", "method": {"name": "r²SCAN with spin–orbit coupling, in the projected form, by second variation, summed by tetrahedra", "program": "dft", "known_error": "On 20 ferromagnetic metals in our tests, given their measured structures and orders, it had the measured easy direction for 16 and the anisotropy constant within a factor of two for 10, but another order can reverse its sign. r²SCAN has no unique form for spins that can tilt. On 60 random magnets with small cells, in the DFT code but with smearing, older PAW data and coarser k-meshes, the spin–orbit part in its multicollinear form, which we trust less, differed from the projected form's by a median of 21%, and had the other sign for 6. In the projected form, second variation came within 10% of self-consistent runs for 56 of the 58 of those that had both."}, "notes": ["In the calculated order, spins are opposed in all of the Co–Co pairs at 4.26 Å and in none at 6.03 Å. The real crystal's pattern can be another.", "With so heavy an element, second variation can be a third off a self-consistent result.", "The anisotropy is for 0 K, and includes the dipolar energy. We haven't tested the orbital moments against measurements.", "An element's sites are numbered as they come in the structure.", "The remaining notes are on the crystal's structure and ground state.", "r²SCAN puts the magnetic metals Cr, Fe and Co too low in energy beside many of their compounds, so one that has been made can seem unstable, most of all where that element is among its competing phases.", "r²SCAN can give a metal moments that are too large, or that the real one lacks, and can choose the wrong order."], "structure": {"cell": {"a": 4.262, "c": 6.035}, "sites": [["Ti", "2g", 0, 0.5, 0.2461], ["Co", "1a", 0, 0, 0], ["Ir", "1b", 0.5, 0.5, 0], ["Ir", "1d", 0, 0, 0.5], ["Cu", "1c", 0.5, 0.5, 0.5], ["Al", "2g", 0, 0.5, 0.7511]], "relaxed_in": "r²SCAN", "starting_structure": "a calculated one from the Open Quantum Materials Database"}, "values": {"anisotropy_constant_MJ_per_m3": -0.41, "anisotropy_energy_meV_per_magnetic_atom": -0.28, "easy_plane_at_right_angles_to": "c", "direction_is_clear_of_the_k_point_error": true, "orbital_moments_μB": {"spins along c": {"Co": 0.033, "Ir2": 0.007}, "spins along a": {"Co": 0.033, "Ir2": 0.013}}}, "ground_state": {"method": "r²SCAN", "program": "dft", "energy_above_hull_meV_per_atom": 4, "magnetic_order": "antiferromagnetic"}, "notes_on_the_results": {"notes": ["Spin–orbit coupling is added to the collinear state by second variation. In r²SCAN the spin moments within atomic spheres are Co ±1.52, Ir2 ±0.07 μB.", "The spins lie in the plane at right angles to c. Along c they cost 0.281 meV per magnetic atom more, so K = −0.41 MJ/m³, to within about 0.05 from the k-points and how they are summed.", "In meV per magnetic atom, the energy along a less that along c is made of −0.350 from spin–orbit coupling in second variation with smearing, +0.065 from removing the smearing and +0.004 from the dipolar fields between the atoms (without a sample's shape). Half the change in each element's spin–orbit energy is Ti +0.050, Co +0.050, Ir −0.454, Cu −0.009, Al −0.003. That splits what two elements cause together equally between them, and would add up to the first part if second order were exact.", "Orbital moments are means over a site's atoms, projected on orthogonalised (Löwdin) atomic orbitals, in second variation, and positive where parallel to the atom's spin.", "The dipolar part is summed over the spin density of the run without spin–orbit coupling. It leaves out each atom's field on itself, taking an atom to be all the points that lie nearest to it.", "In its projected form, r²SCAN sees the spin density only along the direction that is being tested, so a tilt of the spins away from that direction has no exchange field.", "The finest k-mesh has 5,832 points. The directions' energies are summed on it by tetrahedra, which have no smearing but converge more slowly with the k-mesh. The density, the spin and orbital moments and the elements' shares have a Gaussian smearing of 0.1 eV. The PAW data and the cutoff, of 627 eV, are the defaults of the DFT code."]}, "run_times": {"this_property": ["r²SCAN single point (16 atoms, 216 k-points, spin-polarised): 46 s on 8 vCPUs (Intel Xeon).", "NumPy and SciPy, dipolar sum over the spin density: 8 s on 8 vCPUs (Intel Xeon).", "r²SCAN single point with force-theorem magnetic anisotropy, continued from the converged state, 2 runs (16 atoms, 216 k-points, spin-polarised): 6.4 min (1,728-point k-mesh for the non-self-consistent bands) and 14 min (5,832-point k-mesh for the non-self-consistent bands) on 8 vCPUs (Intel Xeon).", "Together these used 2.8 vCPU-hours."]}}